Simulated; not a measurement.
{"formula": "Tl2ZnNiF6", "space_group": "P4/mmm", "property": "magnetic ground state among collinear orders", "method": {"name": "r²SCAN+U (U = 2.4 eV on Ni)", "program": "dft", "known_error": "On oxides and halides with a U in our tests, it told rightly whether a magnet has a net moment or is an antiferromagnet in 158 of 184, missed measured ordered moments by 0.3 μB on average, and gave an order to 10 of 11 that really have none. Its competing phases and elements may have used any of our builds. Put on one zero, their energies agreed within 0.13 meV per atom in nine of ten, but about one magnetic run in fifty ended in another state."}, "notes": ["The moments are spins alone, and a site's is that within a sphere whose radius is about 0.4 of its atom's shortest bond.", "The values with spin–orbit coupling rest on a further run, with no atom moved and the spins started along c. All the others leave it out.", "In our tests on five chlorides and bromides, the gap in r²SCAN with a U was up to 1.5 eV too narrow. We have tested no fluoride, whose gap may be several eV too narrow."], "caution": "Some of these results are doubtful; see the notes after them.", "values": {"magnetic_order": "antiferromagnetic", "kind_of_order_is_decided_in_this_method": true, "net_moment_μB_per_formula_unit": 0.0, "site_moments_μB": {"Ni": [1.76, -1.76]}, "with_spin_orbit": {"sizes_of_spin_moments_μB": {"Ni": 1.76}}, "without_it_on_the_same_k_points": {"sizes_of_spin_moments_μB": {"Ni": 1.76}}, "list_of_orders": [{"order": "the ground state's order (spins opposed in all of the Ni–Ni pairs at 4.11 Å and all at 5.81 Å)", "energy_meV_per_magnetic_atom": -22}, {"order": "spins opposed in all of the Ni–Ni pairs at 4.11 Å and half at 5.81 Å", "energy_meV_per_magnetic_atom": -21}, {"order": "spins opposed in all of the Ni–Ni pairs at 4.11 Å and none at 5.81 Å", "energy_meV_per_magnetic_atom": -20}, {"order": "spins opposed in none of the Ni–Ni pairs at 4.11 Å and all at 5.81 Å", "energy_meV_per_magnetic_atom": -1.6}, {"order": "parallel spins", "energy_meV_per_magnetic_atom": 0}]}, "structure": {"cell": {"a": 5.808, "c": 4.101}, "sites": [["Tl", "2e", 0, 0.5, 0.5], ["Zn", "1a", 0, 0, 0], ["Ni", "1c", 0.5, 0.5, 0], ["F", "1b", 0, 0, 0.5], ["F", "1d", 0.5, 0.5, 0.5], ["F", "4j", 0.2514, 0.2514, 0]], "relaxed_in": "r²SCAN+U (U = 2.4 eV on Ni)", "starting_structure": "a calculated one, made by putting other elements into a structure from the Materials Project or the Crystallography Open Database and relaxing it with the learned potential PET-OMat"}, "ground_state": {"method": "r²SCAN+U", "program": "dft", "energy_above_hull_meV_per_atom": 1}, "notes_on_the_results": {"notes": ["By their coarse meshes of k-points, the list's energies can be several meV off.", "Spins are opposed in all of the Ni–Ni pairs at 4.10 Å and in all at 5.81 Å. The spins form alternating (111) layers, 2.9 Å apart. The pairs that F bridges at over 140° are Ni–F–Ni at 4.10 Å (180°), all opposed.", "This is the lowest state found from seven collinear starts. The list's distances and energies, per Ni, are from rougher runs with fewer k-points, on the structure relaxed from parallel spins. With the two compared states relaxed and with the full k-points, this state lies 22 meV per Ni below parallel spins. The list leaves out further states, from −0.8 up."]}}